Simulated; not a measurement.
{"formula": "MgPd3Zn2", "space_group": "P4/mmm", "property": "plasma frequency and Fermi velocity", "method": {"name": "r²SCAN", "program": "The DFT code and BoltzTraP2 26.3.1", "known_error": "In our tests on 28 metals, its plasma frequencies missed the measured ones by 13% in the median and were mostly too high, most of all in the magnets Fe and FeSn, at 1.7 and 2.6 times the measured."}, "notes": ["BoltzTraP2 interpolated the bands from 225 irreducible k-points. The sums over the Fermi surface are at 300 K, without spin–orbit coupling. The plasma frequency is Drude's, unscreened. All electrons are taken to have one mean free path λ, which isn't calculated. Correlations that make electrons heavier are left out."], "values": {"plasma_frequency_eV": 6.78, "rms_fermi_velocity_1e5_m_per_s": 10.9, "resistivity_times_mean_free_path_1e-16_ohm_m2": 12.4, "lowest_plasma_frequency_eV": 6.24, "highest_plasma_frequency_eV": 7.75, "resistivity_times_mean_free_path_along_best_axis_1e-16_ohm_m2": 10.0, "resistivity_times_mean_free_path_along_worst_axis_1e-16_ohm_m2": 14.0}, "structure": {"cell": {"a": 2.941, "c": 10.063}, "sites": [["Mg", "1a", 0, 0, 0], ["Pd", "1d", 0.5, 0.5, 0.5], ["Pd", "2h", 0.5, 0.5, 0.1806], ["Zn", "2g", 0, 0, 0.3385]], "relaxed_in": "r²SCAN", "starting_structure": "a calculated one from the Alexandria database"}, "ground_state": {"method": "r²SCAN", "program": "dft", "energy_above_hull_meV_per_atom": 8, "magnetic_order": "none"}, "notes_on_the_results": {"notes": ["The plasma frequency is 6.24 eV in the ab plane and 7.75 along c, with a root mean square of 6.78. On their own k-mesh, these sums have 0.22 states per eV and atom at the Fermi level.", "The resistivity times λ is 14.0 × 10⁻¹⁶ Ω m² in the ab plane and 10.0 along c, with a harmonic mean of 12.4."]}, "run_times": {"this_property": ["r²SCAN single point with band energies, 3 runs (6 atoms, 484 k-points): from 13 s (bands at 98 k-points) to 18 s (bands at 225 k-points) on 4 vCPUs (AMD EPYC), summing to 48 s.", "BoltzTraP2, band interpolation and Boltzmann transport, 2 runs (6 atoms, 6 bands): 14 s (98 irreducible k-points) and 18 s (225 irreducible k-points) on 4 vCPUs (AMD EPYC).", "Together these used 5.3 vCPU-minutes."]}}